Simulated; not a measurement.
{"material": "amorphous SiO₂/largely crystalline HfO₂ with an oxide layer of 75% In and 25% Ta", "family": "dipole layers between amorphous silica and largely crystalline hafnia", "design": {"dopant": "Ta", "codopant": "In", "share": 75}, "added_cations_1e14_per_cm2": {"In": 5.44, "Ta": 1.81}, "method": "Learned potentials made this structure. NEP89 quenched the two films, and PET-MAD relaxed them, and then, with every mass set to 25 u, melted the middle of the stack at 5000 K, held it at 3200 K for 4.5 ps, cooled it to 1400 K in 9 ps and then to 100 K, and relaxed it. r²SCAN at 500 eV (PAW, Γ point, dipole correction) then relaxed it for up to 12 steps, towards 0.12 eV/Å. Atoms tagged 0 stayed where the potentials put them, and those tagged 2 moved as one body. The undoped stacks' and crystalline oxides' values were calculated beforehand in the DFT code, with the same PAW files. A threshold shift is the vacuum step of a blank, which is the same stack with a layer of HfO₂, less this stack's.", "check_against_measurements": "This method missed its check: for six elements, differences between mean shifts were 0.32 V off, where 0.25 was allowed and predicting no change gives 0.44. That supports a large change's direction, and not its size. The other quantities are unchecked. No measured shift was compared for In.", "limits": "There is no silicon channel, gate metal or fixed charge, and the layer was put at the interface by hand. The potentials have no explicit long-range electrostatics. PET-MAD's energies favour large dipoles more than r²SCAN's do, so it probably exaggerates differences between layers. The slab's free faces can set its gap. The melt's height is fixed by an assumed volume for each oxide, which the added thickness mostly repeats.", "note": "This is one small glass. Its step scatters from glass to glass by 0.6 to 1.2 V, depending on the layer, so only the mean of many is a prediction. A state's shares are as the DFT code divides it among the atoms, and another division would give other shares.", "zero_of_the_shifts": "The blank only adds HfO₂ to HfO₂, which should shift nothing, yet its vacuum step lies 0.26 ± 0.05 V from that of the stack with no layer, for an unknown cause. So the zero of these shifts is unsure by about that much, and those from the blank were mostly more negative than the measured ones. This layer's mean shift is negative from the blank and positive from the stack with no layer, so the calculation doesn't show which way it moves a threshold.", "threshold_shift_of_all_cells_V": {"mean": -0.159, "standard_error": 0.066, "cells": 127, "mean_from_the_stack_with_no_layer": 0.106}, "r2SCAN": {"vacuum_step_hafnia_less_silica_eV": -1.911, "slab_gap_eV": 3.376, "highest_filled_state_shares": {"Si": 0.04, "O": 0.96, "Hf": 0.0, "In": 0.0, "Ta": 0.0}, "lowest_empty_state_shares": {"Si": 0.02, "O": 0.55, "Hf": 0.07, "In": 0.36, "Ta": 0.01}, "threshold_shift_V": -0.171, "largest_force_left_eV_per_angstrom": 0.383, "dopants": {"In": {"effective_coordination_number": 4.94, "oxygen_bond_angstrom": 2.147, "share_of_its_oxygens_on_Si": 0.24, "share_of_its_oxygens_on_Hf": 0.84}, "Ta": {"effective_coordination_number": 4.78, "oxygen_bond_angstrom": 1.921, "share_of_its_oxygens_on_Si": 0.56, "share_of_its_oxygens_on_Hf": 0.56}}, "Si_O_Si_bridges": 42, "oxygens_on_one_Si": 13, "O_O_bonds": 0}, "structure_from_the_learned_potentials": {"cell_angstrom": [10.5, 10.5, 29.0], "elements": "Si Si Si O O Si O Si O O O O O Si O Si O Si O O O Si O O Si O O O O O Si Si Si O Si Si O Si O O O O Si O Si O O O O O Si Si O O O Si Si O O O Si O O Si O O O O O O O O Hf O O O Hf O O O O O O O O O O O Hf Hf O O O O Hf O Hf Hf Hf Hf Hf O O O O Hf O Hf O Hf Hf O O O O Hf O O Hf O Hf Hf Hf O O Hf Hf O Hf Hf O O O O Hf O O O O O O O O O O O O O O In In In O O O O O In In O O Ta O Ta In O", "tags": "1000001001111010101000100000111111001100000110100011111111101111011010001222122122122221111112211121212112121222112111222112211122122121112212211111111111111111111111", "positions_angstrom": [[3.564, 5.357, 11.603], [4.351, 6.326, 8.744], [2.448, 8.462, 7.895], [2.838, 4.144, 6.055], [7.627, 9.33, 5.197], [5.653, 1.527, 7.644], [5.231, 0.683, 8.902], [7.677, 0.293, 5.891], [6.146, 0.677, 6.325], [1.257, 5.424, 10.2], [4.47, 9.742, 10.814], [4.024, 6.258, 10.33], [0.882, 4.402, 15.25], [7.079, 5.138, 5.997], [7.151, 10.103, 10.913], [1.261, 4.443, 6.305], [1.083, 2.88, 10.292], [0.442, 7.311, 6.245], [3.002, 1.276, 10.078], [1.574, 8.473, 6.511], [0.241, 3.421, 5.503], [9.214, 2.897, 5.82], [0.028, 0.996, 16.44], [8.537, 1.519, 5.161], [8.112, 7.9, 5.827], [5.745, 7.101, 8.585], [7.882, 7.853, 7.448], [10.353, 6.924, 7.696], [9.471, 4.22, 9.478], [9.603, 10.306, 11.845], [10.4, 7.874, 9.195], [8.726, 10.198, 10.471], [7.618, 4.651, 15.236], [10.382, 7.282, 10.71], [7.291, 6.694, 8.437], [4.309, 4.074, 6.733], [5.458, 0.965, 12.662], [5.756, 10.113, 11.768], [3.362, 9.729, 8.243], [4.557, 2.524, 7.046], [8.149, 4.062, 5.436], [8.451, 0.153, 7.309], [8.473, 1.536, 8.178], [9.249, 9.03, 9.453], [3.91, 0.068, 9.534], [7.405, 5.312, 7.589], [1.37, 8.534, 9.098], [3.285, 7.091, 7.809], [7.002, 2.208, 8.247], [9.685, 7.836, 5.393], [4.894, 5.762, 14.398], [8.606, 4.984, 10.592], [7.942, 6.317, 9.9], [2.203, 5.917, 12.309], [10.378, 9.604, 14.358], [9.531, 0.167, 13.429], [2.491, 2.49, 11.038], [8.947, 1.111, 9.672], [7.99, 0.274, 13.947], [4.376, 4.826, 8.168], [0.688, 6.166, 11.624], [3.478, 3.797, 11.114], [9.803, 5.1, 11.84], [0.596, 4.187, 9.443], [0.984, 4.418, 7.924], [10.121, 1.748, 13.53], [2.314, 1.994, 12.572], [9.368, 2.627, 7.418], [5.772, 8.923, 12.857], [7.318, 6.586, 5.263], [1.026, 5.926, 5.667], [5.529, 4.662, 5.808], [8.876, 8.156, 17.899], [3.75, 6.404, 22.017], [6.238, 1.157, 23.776], [3.75, 9.903, 22.018], [8.925, 4.452, 18.491], [6.28, 6.404, 21.819], [1.033, 6.4, 21.84], [5.039, 3.11, 18.0], [6.237, 4.655, 23.773], [3.438, 1.15, 23.837], [2.692, 8.17, 16.307], [8.677, 8.151, 23.839], [0.992, 4.65, 23.796], [6.238, 8.16, 23.769], [9.007, 2.897, 22.025], [7.964, 4.651, 16.781], [6.278, 9.834, 19.626], [1.162, 9.708, 16.18], [5.037, 8.244, 20.184], [0.285, 7.575, 15.886], [3.541, 5.533, 15.224], [6.279, 9.91, 21.815], [2.289, 6.401, 23.42], [5.97, 10.037, 15.44], [0.945, 6.385, 19.639], [9.25, 1.153, 18.061], [10.125, 1.148, 22.319], [1.766, 6.067, 15.859], [7.53, 9.902, 23.404], [7.21, 7.786, 18.896], [1.034, 9.902, 21.839], [0.276, 6.943, 13.144], [2.43, 10.243, 17.925], [2.289, 2.899, 23.419], [2.254, 4.712, 20.015], [10.122, 4.648, 22.322], [5.025, 9.884, 18.025], [7.53, 6.401, 23.406], [2.289, 9.901, 23.42], [9.007, 9.899, 22.023], [10.282, 8.078, 20.187], [2.297, 7.951, 19.402], [6.282, 2.9, 21.817], [1.071, 3.006, 19.661], [8.219, 2.553, 19.13], [10.383, 3.081, 18.033], [7.53, 2.898, 23.406], [3.437, 8.151, 23.836], [4.868, 4.653, 22.3], [3.686, 8.336, 18.023], [3.633, 4.533, 18.556], [1.034, 2.895, 21.837], [3.753, 2.902, 22.021], [6.017, 6.419, 19.71], [6.775, 1.399, 15.165], [1.991, 5.7, 17.754], [4.868, 8.155, 22.298], [4.87, 1.153, 22.299], [8.123, 10.097, 18.852], [0.993, 8.152, 23.797], [8.676, 4.648, 23.837], [4.6, 6.43, 18.203], [10.123, 8.151, 22.322], [7.372, 4.975, 19.597], [9.812, 6.378, 18.262], [2.274, 0.753, 15.23], [0.994, 1.152, 23.797], [8.68, 1.147, 23.838], [4.89, 4.667, 20.182], [9.007, 6.4, 22.027], [3.436, 4.652, 23.835], [5.374, 1.078, 20.126], [8.15, 8.161, 15.972], [6.04, 4.764, 14.941], [10.386, 9.513, 17.808], [8.588, 5.738, 14.494], [7.737, 1.39, 16.78], [0.854, 2.405, 15.244], [3.745, 1.239, 13.806], [8.973, 3.305, 12.762], [7.914, 3.175, 14.542], [7.624, 3.996, 11.401], [4.674, 5.53, 12.809], [4.802, 1.887, 15.502], [5.526, 7.208, 14.841], [6.296, 2.957, 19.664], [1.09, 9.724, 19.657], [0.149, 1.125, 19.936], [10.257, 4.629, 20.173], [9.53, 7.436, 14.383], [2.577, 2.69, 18.381], [6.675, 8.638, 14.497], [3.988, 1.291, 17.467], [8.217, 8.234, 13.34]]}, "structure_after_r2SCAN": {"cell_angstrom": [10.5, 10.5, 29.0], "elements": "Si Si Si O O Si O Si O O O O O Si O Si O Si O O O Si O O Si O O O O O Si Si Si O Si Si O Si O O O O Si O Si O O O O O Si Si O O O Si Si O O O Si O O Si O O O O O O O O Hf O O O Hf O O O O O O O O O O O Hf Hf O O O O Hf O Hf Hf Hf Hf Hf O O O O Hf O Hf O Hf Hf O O O O Hf O O Hf O Hf Hf Hf O O Hf Hf O Hf Hf O O O O Hf O O O O O O O O O O O O O O In In In O O O O O In In O O Ta O Ta In O", "tags": "1000001001111010101000100000111111001100000110100011111111101111011010001222122122122221111112211121212112121222112111222112211122122121112212211111111111111111111111", "positions_angstrom": [[3.46, 5.271, 11.471], [4.351, 6.326, 8.744], [2.448, 8.462, 7.895], [2.838, 4.144, 6.055], [7.627, 9.33, 5.197], [5.653, 1.527, 7.644], [5.205, 0.728, 8.925], [7.677, 0.293, 5.891], [6.146, 0.677, 6.325], [1.191, 5.401, 10.176], [4.321, 9.737, 10.738], [3.944, 6.262, 10.295], [0.5, 4.078, 14.729], [7.079, 5.138, 5.997], [7.068, 9.961, 10.754], [1.261, 4.443, 6.305], [0.9, 2.854, 10.224], [0.442, 7.311, 6.245], [2.865, 1.293, 9.884], [1.574, 8.473, 6.511], [0.241, 3.421, 5.503], [9.214, 2.897, 5.82], [-0.288, 0.582, 16.133], [8.537, 1.519, 5.161], [8.112, 7.9, 5.827], [5.745, 7.101, 8.585], [7.882, 7.853, 7.448], [10.353, 6.924, 7.696], [9.379, 4.269, 9.389], [9.526, 10.144, 11.726], [10.426, 7.838, 9.215], [8.657, 10.104, 10.366], [7.324, 4.297, 14.912], [10.427, 7.334, 10.791], [7.291, 6.694, 8.437], [4.309, 4.074, 6.733], [5.393, 0.735, 12.589], [5.684, 9.934, 11.616], [3.362, 9.729, 8.243], [4.557, 2.524, 7.046], [8.149, 4.062, 5.436], [8.451, 0.153, 7.309], [8.473, 1.536, 8.178], [9.232, 8.947, 9.377], [3.852, 0.111, 9.476], [7.405, 5.312, 7.589], [1.385, 8.511, 9.109], [3.285, 7.091, 7.809], [7.002, 2.208, 8.247], [9.685, 7.836, 5.393], [4.638, 5.484, 14.237], [8.523, 4.924, 10.577], [7.892, 6.296, 9.923], [2.154, 5.846, 12.277], [10.135, 9.254, 14.126], [9.374, -0.035, 13.299], [2.333, 2.444, 10.88], [8.915, 1.056, 9.658], [7.81, -0.074, 13.725], [4.376, 4.826, 8.168], [0.634, 6.104, 11.625], [3.326, 3.736, 10.945], [9.765, 5.071, 11.779], [0.488, 4.195, 9.399], [0.984, 4.418, 7.924], [10.003, 1.486, 13.522], [2.132, 1.882, 12.368], [9.368, 2.627, 7.418], [5.598, 8.626, 12.556], [7.318, 6.586, 5.263], [1.026, 5.926, 5.667], [5.529, 4.662, 5.808], [8.566, 7.735, 17.697], [3.286, 5.957, 21.509], [5.773, 0.711, 23.268], [3.286, 9.456, 21.511], [8.461, 4.0, 18.15], [5.815, 5.957, 21.311], [0.568, 5.953, 21.332], [4.536, 2.646, 17.579], [5.772, 4.208, 23.266], [2.974, 0.703, 23.329], [2.343, 7.814, 15.813], [8.213, 7.705, 23.332], [0.528, 4.204, 23.288], [5.773, 7.713, 23.261], [8.542, 2.45, 21.517], [7.544, 4.24, 16.467], [5.814, 9.387, 19.134], [0.783, 9.313, 15.886], [4.555, 7.797, 19.67], [-0.12, 7.259, 15.805], [3.261, 5.151, 14.995], [5.815, 9.464, 21.307], [1.825, 5.954, 22.912], [5.632, 9.783, 15.054], [0.566, 5.91, 19.077], [8.795, 0.696, 17.642], [9.66, 0.702, 21.812], [1.406, 5.808, 15.216], [7.066, 9.455, 22.896], [6.795, 7.359, 18.478], [0.57, 9.455, 21.331], [0.279, 6.64, 13.326], [2.074, 9.792, 17.606], [1.824, 2.452, 22.912], [1.861, 4.229, 19.407], [9.657, 4.202, 21.814], [4.637, 9.42, 17.504], [7.066, 5.955, 22.899], [1.824, 9.454, 22.912], [8.542, 9.453, 21.515], [9.809, 7.653, 19.646], [1.86, 7.482, 18.928], [5.817, 2.453, 21.309], [0.665, 2.568, 19.105], [7.808, 2.099, 18.786], [9.919, 2.673, 17.518], [7.065, 2.451, 22.898], [2.973, 7.704, 23.328], [4.404, 4.206, 21.792], [3.292, 7.896, 17.562], [3.215, 4.165, 17.914], [0.57, 2.448, 21.33], [3.288, 2.455, 21.513], [5.575, 5.971, 19.218], [6.484, 1.153, 14.686], [1.543, 5.365, 17.188], [4.403, 7.708, 21.79], [4.405, 0.706, 21.792], [7.686, 9.675, 18.488], [0.529, 7.706, 23.289], [8.212, 4.201, 23.33], [4.214, 6.005, 17.672], [9.658, 7.704, 21.814], [6.923, 4.527, 19.243], [9.371, 5.879, 17.884], [2.11, 0.404, 15.072], [0.529, 0.706, 23.289], [8.215, 0.701, 23.33], [4.414, 4.25, 19.645], [8.543, 5.954, 21.52], [2.972, 4.206, 23.327], [4.876, 0.626, 19.648], [7.842, 7.87, 15.677], [5.753, 4.441, 14.7], [9.956, 9.194, 17.486], [8.328, 5.411, 14.272], [7.337, 1.046, 16.385], [0.676, 2.198, 15.47], [3.484, 0.976, 13.526], [9.173, 3.221, 12.745], [7.672, 2.873, 14.198], [7.674, 3.862, 11.415], [4.582, 5.356, 12.635], [4.554, 1.672, 15.115], [5.207, 6.949, 14.701], [5.834, 2.498, 19.183], [0.73, 9.303, 19.229], [-0.235, 0.73, 19.473], [9.891, 4.13, 19.699], [9.18, 7.156, 14.235], [1.987, 2.382, 17.48], [6.378, 8.345, 14.25], [3.58, 0.847, 16.897], [7.949, 7.863, 13.081]]}, "run_times": ["melt and quench of 2 cells with the learned potential PET-MAD, 64 runs (166 atoms): 2,047 to 6,101 s each on 4 vCPUs (AMD EPYC, Intel Xeon).", "r²SCAN relaxation, 128 runs (166 atoms): 127 to 1,337 s each on 16 vCPUs (AMD EPYC, Intel Xeon).", "HSE06 single point, 4 runs (166 atoms): 655 to 1,292 s each on 16 vCPUs (AMD EPYC, Intel Xeon)."]}